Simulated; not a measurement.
{"subject": "Diffusion of one Ga adatom on Si(111), with one H on each top Si atom", "series": ["Adatoms on Si(111), with one H on each top Si atom, in which the adatom changes"], "substrate": "The cell has H₁₈Si₅₄ and one adatom, in 11.53 × 11.53 Å at 120°, and is 25.5 Å high. The slab was cut from the bulk crystal, with 3 bilayers and an H-capped back. The lowest bilayer and its H are held. Its lattice constants are r²SCAN+rVV10's. The clean slab was relaxed in each semilocal method, also from one random shake, which found nothing lower by over 0.02 eV.", "method": {"r²SCAN+rVV10": "Plane-wave PAW in the DFT code, with a cutoff of 510 eV (the middle of a smooth one), 2 × 2 k-points centred on Γ, Gaussian smearing of 0.01 eV extrapolated to zero, and a dipole correction. Spin is collinear, with a free moment. Each site and saddle is converged to 0.03 eV/Å on DFT's own forces, and each saddle's DFT curvature along its path is negative or nearly zero, unless a doubt says otherwise. Forces had an SCF tolerance of 1e-6 eV an atom, which is looser than the default. Each energy had the default, and the program's search for lower electronic states.", "rev-vdW-DF2": "Converged in the same way in the same cell, with a cutoff of 510 eV. Its points began at r²SCAN+rVV10's, and it had no search of its own for other sites or paths.", "PBEsol": "Converged in the same way in the same cell, with a cutoff of 510 eV. Its points began at r²SCAN+rVV10's, and it had no search of its own for other sites or paths.", "HSE06+D3(BJ)": "Single points on r²SCAN+rVV10's structures, at 510 eV, with the search for lower electronic states. D3 has its published weights, under which its coefficients can jump along a path, so the barriers are HSE06's without it. Only each route's highest saddle was repeated.", "search": "The learned potential PET-MAD-S v1.6.0, corrected to this case's 21 r²SCAN+rVV10 points, proposed the structures. From 8 unlike places it found 2 sites and traced 1 path between sites. Exchange with the surface's atoms isn't covered. Every energy here is DFT's, but which sites a saddle joins, and the stability of each point in other directions, rest on that corrected potential. Two uncorrected potentials also relaxed starts on and between the surface's caps, and gave no new low site. Routes that stop at a minimum beneath the surface weren't sought.", "left_out": "The energies have no zero-point or thermal part, and no spin–orbit coupling. The cell is neutral, and the surface has no defects but those named."}, "known_errors": ["Against 87 measured barriers on flat faces, mostly of metals, r²SCAN+rVV10's median error is 26% (0.08 eV), more often too high than too low, which misses our mark of 20%. Between cases that share an adatom or a substrate and differ by over 0.1 eV, it has the right order in 169 of 186 pairs, with a mean error of 47% of the mean difference. The measurements have errors too, and those of different laboratories sometimes differ severalfold. Only 9 of them aren't on metals (Ge(001), Si(001), TiO2(110), graphene), and there the median error is 31% (0.09 eV), or 26% in PBEsol.", "Against 26 measured adsorption energies of metal atoms, nearly all on metals, r²SCAN+rVV10's median error is 26% (0.53 eV; always guessing the measured median gives 15%), and it binds too strongly in 21. That misses our mark of 10%.", "A harder search from other starts, begun on another potential, was made for 19 random cases of this sort (4 slower ones, on the less symmetric faces above all, had not ended, and may do worse). It changed 1 of 18 barriers by over 0.03 eV (+0.12 eV), and 3 more had a value in only one of the searches. Rearranged structures are only met by chance, and it met one over 0.1 eV below the usual search's lowest in 4 of those cases. In one its lowest site was 0.1 eV (3%) lower.", "Thicker or wider slabs of this sort weren't tried with an adatom."], "meanings": "An adsorption energy is from the clean slab and the free atom, and is negative where the atom binds. A barrier for hopping is the highest saddle on the lowest route that was found from the adatom's lowest site to a copy of it, less that site's energy. A structure counts as rearranged, and not as a site, if an atom of the slab has left its place, or if the adatom lies over 2 Å below where it would touch the slab from above (by covalent radii). Hydrogen isn't counted in that height, and at a site the hydrogens may have turned, and one may have left its atom, by up to 4.2 Å.", "doubts": ["Some of these results are doubtful; see the notes after them."], "energies_eV": {"barrier for hopping, in the easiest direction": {"r²SCAN+rVV10": 0.079, "rev-vdW-DF2": 0.085, "PBEsol": 0.125, "HSE06": 0.072}, "adsorption energy at the search's lowest site": {"r²SCAN+rVV10": -0.82, "rev-vdW-DF2": -0.87, "PBEsol": -1.262, "HSE06+D3(BJ)": -0.928}, "adsorption energy in a structure with a surface bond to H opened": {"r²SCAN+rVV10": -0.925, "rev-vdW-DF2": -0.696, "PBEsol": -0.936}}, "agreement_between_methods": ["The barrier for hopping spans 0.053 eV among these 4 methods, or 59% of their mean size.", "The adsorption energy spans 0.442 eV among these 4 methods, or 46% of their mean size.", "The adsorption energy in a structure with a surface bond to H opened spans 0.240 eV among these 3 methods, or 28% of their mean size.", "They agree on the sign of each energy that more than one of them gives."], "rates_per_second": {"about": "At 25, 100, 250 and 400 °C, for crossing one copy of that saddle from the site that its barrier counts from, by transition-state theory with no tunnelling or recrossing. Every method takes r²SCAN+rVV10's prefactors, which treat the adatom alone, on a held slab, as a quantum harmonic oscillator. The prefactors haven't been checked against measurements, and an error of 0.1 eV in a barrier changes a rate 49-fold at 25 °C and 5.6-fold at 400 °C.", "hopping, in the easiest direction": {"prefactor": "1.7e12, 1.7e12, 1.7e12, 1.7e12 (from vibrations of 1.7, 1.7 and 3.5 THz at the site, and 2.1 and 2.8 THz across the saddle)", "note": "The barrier is under 3 kT from 25 °C in HSE06, and from 100 °C in r²SCAN+rVV10 and rev-vdW-DF2, and from 250 °C in PBEsol. The motion is then no longer by separate hops, and the rate is only a scale.", "r²SCAN+rVV10": "7.8e10, 1.4e11, 2.9e11, 4.3e11", "rev-vdW-DF2": "6.2e10, 1.2e11, 2.5e11, 3.9e11", "PBEsol": "1.3e10, 3.4e10, 1.0e11, 1.9e11", "HSE06": "1.0e11, 1.8e11, 3.4e11, 4.8e11", "fastest_over_slowest": "7.9, 5.2, 3.2, 2.5"}}, "routes_in_r²SCAN+rVV10": {"barrier for hopping, in the easiest direction": "Routes of this height span the whole plane. On the corrected potential one of them has 2 moves, of 2.2 and 2.2 Å, and advances by (-1.9, -3.3) Å."}, "sites_and_saddles_in_r²SCAN+rVV10": {"lowest site": {"nearest_neighbours_A": "1 H at 2.40, 2 H at 2.43, 1 Si at 2.69, 1 Si at 3.07, 2 Si at 3.09", "height_over_the_clean_slab's_outermost_atom_A": 0.5, "most_displaced_atom_of_the_slab": "H, by 0.15 Å", "adatom's_Hirshfeld_moment_muB": 0.04, "cell's_moment_muB": 0.5, "highest_filled_and_lowest_empty_level_at_the_sampled_k_points_from_the_vacuum_eV": {"HSE06+D3(BJ)": [-3.25, -3.08]}, "atoms_around_the_adatom_A": "Ga 0.00 0.00 0.00; H 2.01 -1.17 -0.56; H -0.04 2.36 -0.55; H -2.06 -1.16 -0.55; Si -0.02 0.01 -2.69; Si 1.96 -1.13 -2.08; Si -0.03 2.29 -2.07; Si -2.00 -1.13 -2.07"}, "saddle of the hop": {"energy_over_the_lowest_site_eV": 0.079, "nearest_neighbours_A": "1 H at 2.28, 1 H at 2.29, 1 Si at 2.83, 2 Si at 2.93", "height_over_the_clean_slab's_outermost_atom_A": 0.56, "most_displaced_atom_of_the_slab": "H, by 0.26 Å", "adatom's_Bader_charge_e": 0.38, "adatom's_Hirshfeld_moment_muB": 0.26, "cell's_moment_muB": 1.0, "highest_filled_and_lowest_empty_level_at_the_sampled_k_points_from_the_vacuum_eV": {"HSE06+D3(BJ)": [-3.4, -3.25]}, "adatom's_rough_share_of_the_motion_along_the_path": 0.91, "atoms_around_the_adatom_A": "Ga 0.00 0.00 0.00; H -1.38 -1.71 -0.62; H 0.80 2.05 -0.62; Si 0.72 -0.41 -2.71; Si -1.28 -1.56 -2.12; Si 0.72 1.90 -2.12; H 2.74 -1.58 -0.56; H -3.13 1.81 -0.55; Si 2.67 -1.53 -2.05; Si -3.13 1.81 -2.05"}, "other site 1": {"energy_over_the_lowest_site_eV": 0.0, "nearest_neighbours_A": "1 H at 2.44, 2 H at 2.46, 1 Si at 2.99, 2 Si at 3.00, 2 Si at 3.49, 1 Si at 3.50", "height_over_the_clean_slab's_outermost_atom_A": 0.45, "most_displaced_atom_of_the_slab": "H, by 0.19 Å", "adatom's_Bader_charge_e": 0.38, "adatom's_Hirshfeld_moment_muB": 0.33, "cell's_moment_muB": 1.0, "highest_filled_and_lowest_empty_level_at_the_sampled_k_points_from_the_vacuum_eV": {"r²SCAN+rVV10": [-3.66, -3.44]}, "atoms_around_the_adatom_A": "Ga 0.00 0.00 0.00; H -0.01 -2.39 -0.48; H 2.08 1.22 -0.48; H -2.09 1.22 -0.48; Si -0.01 -2.23 -1.98; Si 1.94 1.14 -1.98; Si -1.95 1.14 -1.98; Si 1.92 -1.10 -2.69; Si -1.93 -1.10 -2.69; Si 0.00 2.24 -2.69"}, "structure with a surface bond to H opened": {"found": "Apart from the search, by a relaxation that began with the atom inside such a bond. Here one Si–H bond has gone from 1.50 to 3.54 Å, with that H 1.58 Å from the adatom. Any other method relaxed this structure. The adatom then moved by 0.5 Å in rev-vdW-DF2 and 1.1 Å in PBEsol, so the methods' structures may differ.", "nearest_neighbours_A": "1 H at 1.58, 1 Si at 2.41", "height_over_the_clean_slab's_outermost_atom_A": 0.9, "most_displaced_atom_of_the_slab": "H, by 2.22 Å, with its neighbours 1 Ga at 1.58 Å", "adatom's_Hirshfeld_moment_muB": 0.62, "atoms_around_the_adatom_A": "Ga 0.00 0.00 0.00; H 1.27 -0.13 0.92; Si 0.11 0.37 -2.38; H -1.80 -2.96 -0.90; Si 0.11 -1.85 -3.17; H 2.02 -2.95 -0.90; H -3.74 0.37 -0.90; Si -1.81 1.47 -3.16; Si 2.04 1.47 -3.16; H 3.96 0.37 -0.90; H -1.80 3.68 -0.90"}}, "clean_surface": {"band_edges_on_a_Γ_centred_3x3_mesh_from_the_vacuum_eV": {"r²SCAN+rVV10": [-4.92, -3.63], "HSE06+D3(BJ)": [-5.15, -3.44]}, "the_same_at_the_k_points_of_the_adatom's_runs,_which_can_miss_the_edges": {"r²SCAN+rVV10": [-4.92, -3.63], "HSE06+D3(BJ)": [-5.15, -3.44]}}, "free_atom": {"moment_muB": {"r²SCAN+rVV10": 1.0, "rev-vdW-DF2": 1.0, "PBEsol": 1.0, "HSE06+D3(BJ)": 1.0}}, "notes_on_the_results": {"doubts": ["The search's lowest site opens no bond of the surface's caps. A separate start, with the atom inside one of the surface's bonds to H, ended with one Si–H bond open, 0.10 eV lower in r²SCAN+rVV10. So any barriers are those of a metastable adatom (though in rev-vdW-DF2 and PBEsol the search's site stays the lower), and the barrier to that reaction wasn't calculated.", "In r²SCAN+rVV10 the lowest site and saddle of the hop have partly filled or nearly touching levels, so the energy and moment there may depend on the cell and the k-mesh, and no polaron was sought.", "For the lowest site and saddle of the hop, the program warned in HSE06+D3(BJ) that D3's coefficients switch near this geometry, which affects the adsorption energy.", "For the lowest site, the program warned in HSE06+D3(BJ) that the gap may close between the k-points."]}, "run_times": ["r²SCAN+rVV10 relaxation of a clean slab (72 atoms): 49 s on 16 vCPUs (AMD EPYC).", "search for sites and paths on the learned potential PET-MAD-S v1.6.0 (73 atoms): 190 s on 8 vCPUs (AMD EPYC).", "r²SCAN+rVV10 single points that steer the search in the DFT code, 6 runs (73 atoms): 11 to 17 s each on one H100.", "search for sites and paths on the learned potential PET-MAD-S v1.6.0, corrected to the DFT points so far, 3 runs (73 atoms): 75 to 278 s each on 8 vCPUs (AMD EPYC, Intel Xeon).", "r²SCAN+rVV10 points that settle a minimum, and its search for lower states, in the DFT code, 3 runs (73 atoms): 27 to 57 s each on one H100.", "r²SCAN+rVV10 points that settle a saddle, and its search for lower states, in the DFT code (73 atoms): 42 s on one H100.", "search for sites between the caps, on the learned potential PET-MAD-S v1.6.0 (73 atoms): 44 s on 16 vCPUs (AMD EPYC).", "search for sites between the caps, on the learned potential PET-OMat-S v1.0.0 (73 atoms): 28 s on 16 vCPUs (AMD EPYC).", "r²SCAN+rVV10 single point of a clean slab, with the search for lower states, in the DFT code (72 atoms): 60 s on 16 vCPUs (AMD EPYC).", "r²SCAN+rVV10 states of a free atom in the DFT code (1 atoms): 92 s on 8 vCPUs (AMD EPYC).", "r²SCAN+rVV10 single point of a clean slab, for its band edges, in the DFT code (72 atoms): 6 s on one H200.", "rev-vdW-DF2 relaxation of a clean slab, 2 runs (72 atoms): 23 to 64 s each on 16 vCPUs (AMD EPYC).", "rev-vdW-DF2 points that settle a minimum, and its search for lower states, in the DFT code, 3 runs (73 atoms): 24 to 53 s each on one H100.", "PBEsol relaxation of a clean slab, 2 runs (72 atoms): 12 to 44 s each on 16 vCPUs (AMD EPYC).", "PBEsol points that settle a minimum, and its search for lower states, in the DFT code, 3 runs (73 atoms): 21 to 56 s each on one H100.", "r²SCAN+rVV10 single points for the adatom's vibrations in the DFT code, 2 runs (73 atoms): 22 s each on one H100.", "rev-vdW-DF2 single point of a clean slab, with the search for lower states, in the DFT code (72 atoms): 39 s on 16 vCPUs (AMD EPYC).", "rev-vdW-DF2 states of a free atom in the DFT code (1 atoms): 200 s on 8 vCPUs (AMD EPYC).", "rev-vdW-DF2 points that settle a saddle, and its search for lower states, in the DFT code (73 atoms): 38 s on one H100.", "PBEsol single point of a clean slab, with the search for lower states, in the DFT code (72 atoms): 54 s on 16 vCPUs (AMD EPYC).", "PBEsol states of a free atom in the DFT code (1 atoms): 43 s on 8 vCPUs (AMD EPYC).", "PBEsol points that settle a saddle, and its search for lower states, in the DFT code (73 atoms): 28 s on one H100.", "HSE06+D3(BJ) single point of a clean slab, with the search for lower states, in the DFT code (72 atoms): 23 s on one H100.", "HSE06+D3(BJ) states of a free atom in the DFT code (1 atoms): 113 s on 8 vCPUs (AMD EPYC).", "HSE06+D3(BJ) single point of a clean slab, for its band edges, in the DFT code (72 atoms): 10 s on one H100.", "HSE06+D3(BJ) single points, with the search for lower states, in the DFT code (73 atoms): 45 s on one H100."]}